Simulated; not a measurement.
{"formula": "Mn3Ni4Sn", "space_group": "R-3m", "property": "magnetocrystalline anisotropy and orbital moments", "method": {"name": "r²SCAN with spin–orbit coupling, in the projected form, by second variation, summed by tetrahedra", "program": "dft", "known_error": "On 20 ferromagnetic metals in our tests, given their measured structures and orders, it had the measured easy direction for 16 and the anisotropy constant within a factor of two for 10, but another order can reverse its sign. r²SCAN has no unique form for spins that can tilt. On 60 random magnets with small cells, in the DFT code but with smearing, older PAW data and coarser k-meshes, the spin–orbit part in its multicollinear form, which we trust less, differed from the projected form's by a median of 21%, and had the other sign for 6. In the projected form, second variation came within 10% of self-consistent runs for 56 of the 58 of those that had both."}, "notes": ["These values belong to the calculated collinear order, which may well not be the real one, and another order would have others.", "The anisotropy is for 0 K, and includes the dipolar energy. We haven't tested the orbital moments against measurements.", "The remaining notes are on the crystal's structure and ground state.", "r²SCAN can give a metal moments that are too large, or that the real one lacks, and can choose the wrong order.", "r²SCAN's large moments on Mn made several metals' volumes over 5% too large in our tests."], "caution": "The crystal's structure or ground state is in some doubt; see the notes after the results.", "values": {"anisotropy_constant_MJ_per_m3": -1.13, "anisotropy_energy_meV_per_magnetic_atom": -0.11, "easy_plane_at_right_angles_to": "c", "direction_is_clear_of_the_k_point_error": true, "orbital_moments_μB": {"spins along c": {"Mn1": 0.012, "Mn2": 0.016, "Ni1": 0.027, "Ni2": 0.052}, "spins along a": {"Mn1": 0.013, "Mn2": 0.015, "Ni1": 0.032, "Ni2": 0.051}}}, "structure": {"cell": {"a": 4.162, "c": 20.936}, "sites": [["Mn", "3a", 0, 0, 0], ["Mn", "6c", 0, 0, 0.2516], ["Ni", "6c", 0, 0, 0.1173], ["Ni", "6c", 0, 0, 0.3721], ["Sn", "3b", 0, 0, 0.5]], "relaxed_in": "r²SCAN", "starting_structure": "a calculated one from the Materials Project"}, "ground_state": {"method": "r²SCAN", "program": "dft", "energy_above_hull_meV_per_atom": 28, "magnetic_order": "antiferromagnetic", "kind_of_order_is_decided_in_this_method": false}, "notes_on_the_results": {"notes": ["In the calculated order, spins are parallel out to 2.57 Å, and opposed in all of the Mn2–Ni1 pairs at 2.81 Å and in none of the Ni2–Ni2 pairs at 2.90 Å. An element's sites are numbered as they come in the structure. The real crystal's pattern can be another.", "Spin–orbit coupling is added to the collinear state by second variation. In r²SCAN the spin moments within atomic spheres are Mn1 ±3.73, Mn2 ±3.76, Ni1 ±0.52, Ni2 ±0.96 μB. The magnetic atoms are taken to be those of Mn1, Mn2, Ni1 and Ni2.", "The spins lie in the plane at right angles to c. Along c they cost 0.105 meV per magnetic atom more, so K = −1.13 MJ/m³, to within about 0.01 from the k-points and how they are summed.", "In meV per magnetic atom, the energy along a less that along c is made of +0.003 from spin–orbit coupling in second variation with smearing, +0.000 from removing the smearing and −0.108 from the dipolar fields between the atoms (without a sample's shape). Half the change in each element's spin–orbit energy is Mn +0.007, Ni −0.013, Sn +0.009. That splits what two elements cause together equally between them, and would add up to the first part if second order were exact.", "Orbital moments are means over a site's atoms, projected on orthogonalised (Löwdin) atomic orbitals, in second variation, and positive where parallel to the atom's spin.", "The dipolar part is summed over the spin density of the run without spin–orbit coupling. It leaves out each atom's field on itself, taking an atom to be all the points that lie nearest to it.", "In its projected form, r²SCAN sees the spin density only along the direction that is being tested, so a tilt of the spins away from that direction has no exchange field.", "The finest k-mesh has 1,568 points. The directions' energies are summed on it by tetrahedra, which have no smearing but converge more slowly with the k-mesh. The density, the spin and orbital moments and the elements' shares have a Gaussian smearing of 0.1 eV. The PAW data and the cutoff, of 528 eV, are the defaults of the DFT code.", "The remaining notes are on the crystal's structure and ground state.", "The magnetic order is undecided, since the lowest states are too close to rank with confidence."]}, "run_times": {"this_property": ["r²SCAN single point (16 atoms, 196 k-points, spin-polarised): 20 s on 4 vCPUs (Intel Xeon).", "NumPy and SciPy, dipolar sum over the spin density: 8 s on 4 vCPUs (Intel Xeon).", "r²SCAN single point with force-theorem magnetic anisotropy, continued from the converged state, 2 runs (16 atoms, 196 k-points, spin-polarised): 1.7 min and 6.7 min (1,568-point k-mesh for the non-self-consistent bands) on 4 vCPUs (Intel Xeon).", "Together these used 36 vCPU-minutes."]}}